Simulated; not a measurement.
{"formula": "CaTi(PO4)2", "space_group": "P-3m1", "property": "effective masses", "method": {"name": "r²SCAN without spin–orbit coupling or phonons, as the bare bands' conductivity masses, averaged over each edge's carriers at 300 K", "program": "The DFT code and BoltzTraP2 26.3.1", "known_error": "We have no test on bands as narrow as its holes', whose masses depend strongly on the functional, and whose real carriers often hop as small polarons, while in our tests the electrons' masses of 12 semiconductors were 8% off HSE06's."}, "notes": ["A carrier's mass is the harmonic mean over directions.", "The distance to the next band is the least at one k-point, among the states within 0.1 eV of the edge.", "The remaining notes are on the crystal's structure and ground state.", "The gap in r²SCAN is typically 20 to 30% too narrow, by our tests."], "caution": "The crystal's structure or ground state is in some doubt; see the notes after the results.", "structure": {"cell": {"a": 5.109, "c": 6.492}, "sites": [["Ca", "1a", 0, 0, 0], ["Ti", "1b", 0, 0, 0.5], ["P", "2d", "1/3", "2/3", 0.2302], ["O", "2d", "1/3", "2/3", -0.0004], ["O", "6i", 0.1701, 0.8299, 0.3147]], "relaxed_in": "r²SCAN", "starting_structure": "a calculated one from the Alexandria database"}, "values": {"electron_mass_mₑ": 1.3, "electron_masses_by_direction_mₑ": {"in the ab plane": 0.99, "along c": 4.9}, "electron_density_of_states_mass_mₑ": 1.5, "effective_density_of_conduction_states_at_300_K_per_cm3": 4.5e+19, "conduction_bottom_at": "Γ", "distance_to_the_next_conduction_band_eV": 0.3, "hole_mass_mₑ": 6.9, "hole_masses_by_direction_mₑ": {"in the ab plane": 9.5, "along c": 4.4}, "hole_density_of_states_mass_mₑ": 7.4, "effective_density_of_valence_states_at_300_K_per_cm3": 5e+20, "valence_top_at": "K", "distance_to_the_next_valence_band_eV": 0.0}, "ground_state": {"method": "r²SCAN", "program": "dft", "energy_above_hull_meV_per_atom": 54, "magnetic_order": "none"}, "notes_on_the_results": {"notes": ["The remaining notes are on the crystal's structure and ground state.", "Another structure of this formula, one built by analogy with a form of CaGeP₂O₈, in space group C2/c, lies 49 meV per atom below the crystal."]}, "run_times": {"this_property": ["r²SCAN single point with band energies, 2 runs (12 atoms, 100 k-points): 10 s (bands at 14 k-points) and 13 s (bands at 55 k-points) on 4 vCPUs (Intel Xeon).", "r²SCAN single point with band energies, 3 runs (12 atoms, 100 k-points): from 5 s (bands at 186 k-points) to 10 s (bands at 320 k-points) on 16 vCPUs (Intel Xeon), summing to 23 s.", "BoltzTraP2, band interpolation and Boltzmann transport (12 atoms, 8 bands, 215 irreducible k-points): 10 s on 4 vCPUs (AMD EPYC).", "Together these used 8.3 vCPU-minutes."]}}